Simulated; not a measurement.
{"formula": "AuPaCl6", "space_group": "P-1", "property": "electric field gradients and quadrupole couplings", "method": {"name": "r²SCAN+rVV10", "program": "dft", "known_error": "These runs use's own PAW data, which differ from the ground state's."}, "notes": ["The gradients are for atoms at rest. Vzz is the tensor's principal value of largest size. A coupling is the size of eQVzz/h, for the isotope's tabulated quadrupole moment Q (Stone, IAEA, INDC(NDS)-0833, 2021). A site's number counts its element's sites in the structure's order.", "Spin–orbit coupling is left out, which can move the gradients at and beside Au and Pa. In our tests it moved some heavy elements' by next to nothing, and Bi's in Bi₂Se₃ by over half.", "The remaining notes are on the crystal's structure and ground state.", "Few compounds of Pa have been made, so a missing competing phase is likelier than usual.", "Where empty 5f levels set the gap, that in r²SCAN+rVV10 can be far narrower than a hybrid functional's, and we haven't tested it against measurement.", "With spin–orbit coupling a gap in r²SCAN+rVV10 is usually too narrow, so it needn't be nearer the real one than the gap without."], "caution": "Some of these results are doubtful; see the notes after them.", "values": {"sites": {"Au": {"Vzz_1e21_V_per_m2": -34.3, "asymmetry": 0.38, "Vzz_axis": "towards a neighbouring Cl", "isotope": "197Au", "quadrupole_coupling_size_MHz": 453, "highest_NQR_line_MHz": 232}, "Pa": {"Vzz_1e21_V_per_m2": 32.9, "asymmetry": 0.06}, "Cl1": {"Vzz_1e21_V_per_m2": 3.23, "asymmetry": 0.87, "isotope": "35Cl", "quadrupole_coupling_size_MHz": 6.38, "highest_NQR_line_MHz": 3.57}, "Cl2": {"Vzz_1e21_V_per_m2": 14.3, "asymmetry": 0.73, "isotope": "35Cl", "quadrupole_coupling_size_MHz": 28.2, "highest_NQR_line_MHz": 15.3}, "Cl3": {"Vzz_1e21_V_per_m2": 3.36, "asymmetry": 0.74, "isotope": "35Cl", "quadrupole_coupling_size_MHz": 6.64, "highest_NQR_line_MHz": 3.62}}}, "structure": {"cell": {"a": 6.275, "b": 6.549, "c": 6.328, "alpha": 69.75, "beta": 79.59, "gamma": 67.22}, "sites": [["Au", "1a", 0, 0, 0], ["Pa", "1e", 0.5, 0.5, 0], ["Cl", "2i", 0.1672, 0.4182, 0.2557], ["Cl", "2i", 0.2231, 0.8776, 0.7067], ["Cl", "2i", 0.5285, 0.7341, 0.2292]], "relaxed_in": "r²SCAN+rVV10", "starting_structure": "a calculated one from the Alexandria database"}, "ground_state": {"method": "r²SCAN+rVV10", "program": "dft", "energy_above_hull_meV_per_atom": 24, "magnetic_order": "none"}, "notes_on_the_results": {"notes": ["By Löwdin's projections in the DFT code, Au's d orbitals hold 9.69 electrons, and dxy + dx²−y² − (dxz + dyz)/2 − dz² is +0.24, with z along the axis of Vzz. These counts move charge from anions to cations, so they compare only between sites with like neighbours, and to about 0.03 electron. A positive imbalance makes Vzz more positive, but uneven p orbitals, which aren't counted, often outweigh it.", "The gradient at Au is less sure than the known error says. Those of linear gold(I) were 11 to 38% too small, and those of square-planar gold(III) up to 1.9 mm/s off, most of all where the measured one is near zero.", "Where the asymmetry is near 1, Vzz's sign and axis say little.", "The remaining notes are on the crystal's structure and ground state.", "The crystal's relaxation moved far from the starting structure."]}, "run_times": {"this_property": ["r²SCAN+rVV10 single point with electric field gradients (8 atoms, 210 k-points): 59 s on 4 vCPUs (Intel Xeon).", "r²SCAN+rVV10 single point (8 atoms, 210 k-points): 27 s on 16 vCPUs (Intel Xeon).", "Together these used 11 vCPU-minutes."]}}